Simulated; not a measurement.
{"formula": "Ba4Ag", "space_group": "Fdd2", "property": "magnetic ground state among collinear orders", "method": {"name": "r²SCAN", "program": "dft", "known_error": "On metals with no moment on V to Ni or in an f shell in our tests, it told rightly whether a magnet has a net moment or is an antiferromagnet in 4 of 7, gave moments to 7 of 18 that have no magnetic order, and made weak magnets' moments several times too large. Its competing phases and elements may have used any of our builds. Put on one zero, their energies agreed within 0.13 meV per atom in nine of ten, but about one magnetic run in fifty ended in another state."}, "notes": ["The moments are spins alone, and a site's is that within a sphere whose radius is about 0.4 of its atom's shortest bond.", "A label such as Ba1 counts that element's sites, in the structure's order.", "The polarisation is averaged over about 0.1 eV.", "r²SCAN can give a metal moments that are too large, or that the real one lacks, and can choose the wrong order."], "caution": "Some of these results are doubtful; see the notes after them.", "structure": {"cell": {"a": 15.274, "b": 16.312, "c": 9.4}, "sites": [["Ba", "16b", 0.119, 0.1661, -0.0008], ["Ba", "16b", 0.1258, 0.1676, 0.5], ["Ag", "8a", 0, 0, 0.5088]], "relaxed_in": "r²SCAN", "starting_structure": "a calculated one from the Alexandria database"}, "values": {"magnetic_order": "ferromagnetic", "kind_of_order_is_decided_in_this_method": false, "net_moment_μB_per_formula_unit": 0.64, "magnetisation_T": 0.026, "site_moments_μB": {"Ba1": 0.03, "Ba2": 0.05, "Ag": 0.06}, "spin_polarisation_at_fermi_level_percent": 33, "list_of_orders": [{"order": "parallel spins", "energy_meV_per_magnetic_atom": 0}, {"order": "no moments", "energy_meV_per_magnetic_atom": 159}]}, "ground_state": {"method": "r²SCAN", "program": "dft", "energy_above_hull_meV_per_atom": null}, "notes_on_the_results": {"notes": ["A rougher run with slight opposed spins ended close enough in energy to parallel spins that those may not be the lowest, so the kind of order isn't decided.", "By their coarse meshes of k-points, the list's energies can be several meV off.", "This is the lowest state found from four collinear starts. The list's distances and energies, per Ag, are from rougher runs with fewer k-points, on the structure relaxed from parallel spins. With the two compared states relaxed and with the full k-points, the best other state lies 149 meV per Ag higher. Most of the moment lies outside the spheres of the atoms that count as magnetic, so these energies aren't couplings between those atoms' spins. One rougher run, whose opposed spins are slight within the atomic spheres, ended 67 meV per Ag above parallel spins, and isn't counted among the other states. So parallel spins may lead by less or not at all."]}}